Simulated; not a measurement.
{"formula": "SrAcPt2", "space_group": "Amm2", "property": "optical response and colour of a metal", "method": {"name": "r²SCAN", "program": "dft", "known_error": "In our tests on 21 metals, its reflectance near 633 nm missed the measured one by 4 percentage points in the median, but by 19 to 28 in copper, TiN and AuAl₂, and in an earlier test by 38 in VN."}, "notes": ["The spectrum is that of independent particles, without local fields or spin–orbit coupling. The free electrons' damping isn't calculated, but taken as 0.1 eV. The transitions between bands are smeared by 0.1 eV, and their lifetimes, which would smooth peaks and dips, are left out.", "A reflectance is a flat surface's at normal incidence, and the colour is that of its mirror reflection in daylight. They and ε are means over polarisations. The film is free-standing and has that mean ε, and the sunlight is AM1.5G. The sphere is far smaller than the wavelength, and a value for a range is a mean over photon energy.", "The lowest plasmon is taken as the first energy at which ε₁ rises through zero with an ε₂ under 2, or under 5 if that zero is sharp. The strongest peak of energy loss can lie far higher."], "structure": {"cell": {"a": 4.548, "b": 4.172, "c": 11.381}, "sites": [["Sr", "2a", 0, 0, 0], ["Ac", "2b", 0.5, 0, 0.2755], ["Pt", "2a", 0, 0, 0.7212], ["Pt", "2b", 0.5, 0, 0.5573]], "relaxed_in": "r²SCAN", "starting_structure": "a calculated one from the Alexandria database"}, "values": {"unscreened_plasma_energy_of_free_electrons_eV": 4.2, "least_unscreened_plasma_energy_over_polarisations_eV": 3.84, "polarisation_of_plasmon_and_onset": "along a", "lowest_plasmon_eV": 6.85, "interband_onset_eV": null, "reflectance_percent": {"450 nm": 48, "550 nm": 45, "633 nm": 44, "650 nm": 44}, "permittivity_at_633_nm": {"ε1": 5.6, "ε2": 15}, "interband_ε2": {"0.5 eV": 20, "0.75 eV": 17, "1 eV": 9.9, "1.25 eV": 9.0, "1.5 eV": 12, "2 eV": 14, "3 eV": 14, "5 eV": 6.3}, "colour_CIELAB": {"L*": 73, "a*": 0, "b*": -3, "C*": 3}, "sunlight_absorbed_by_an_opaque_piece_percent": 52, "daylight_through_a_10_nm_film_percent": 29, "width_of_hyperbolic_range_eV": 0.0, "absorption_of_a_small_sphere_in_water_um2_per_um3": {"400 to 700 nm": 14, "700 to 1350 nm": 8.3}, "mean_interband_ε2_from_800_to_2500_nm": 13}, "ground_state": {"method": "r²SCAN", "program": "dft", "energy_above_hull_meV_per_atom": 6, "magnetic_order": "none"}, "notes_on_the_results": {"notes": ["The free electrons' plasma energy is 4.20 eV (4.6 along a, 4.1 along b and 3.8 along c). The plasmon is given for light polarised along a, where the crystal conducts best. That polarisation's ε₁ first rises through zero at 1.10 eV, but with an ε₂ of 14 that is too damped to count as a plasmon. The lowest zero that is sharp, or has little loss, is the plasmon at 6.85 eV. By axis, the lowest plasmons are: 6.85 eV (a zero at 1.10 eV is too damped) along a, 1.24 eV along b and none under 8 eV (a zero at 1.03 eV is too damped) along c.", "Up to 8 eV, the mean ε₂ of the transitions between bands has local peaks of 23 at 0.6 eV and 16 at 1.7 eV. For light polarised along a, the ε₂ of the transitions between bands is already over 1 at 0.3 eV, the lowest energy that is looked at, so no onset is given. A clear window, in which it stays under 1 just above the plasmon, is looked for only where the plasmon lies under 5 eV.", "At 633 nm, by axis, ε is 0.95 + 21i along a, 9.3 + 9.8i along b and 6.5 + 13i along c. Depending on the polarisation, it reflects 54% along a, 37% along b and 41% along c, a contrast of 17 points.", "Between 0.5 and 5 eV, a small sphere of it in water absorbs with its most prominent peak at 1.17 eV, where its cross-section for each volume is 15 μm² per μm³ and ε is −2.9 + 4.0i for the polarisation that absorbs most. By 5 eV that cross-section has risen further, to 80. The sphere's plasmon needs ε₁ near −3.5 and a small ε₂.", "From 2.13 eV to 3.95 eV, ε₁ is negative for one polarisation and positive for another, and that is the widest of several such stretches. But to count as hyperbolic it has to be larger in size than ε₂ in both, and no such range is 0.05 eV wide. Within that stretch it comes nearest at 2.83 eV, where ε is −3.6 + 15i along a, 3.2 + 14i along b and 4.2 + 17i along c."]}, "run_times": {"this_property": ["r²SCAN single point with independent-particle optics (4 atoms, 576 k-points, 58 empty bands, k·p interpolation between the k-points): 6.8 min on 4 vCPUs (AMD EPYC)."]}}